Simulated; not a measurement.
{"formula": "CuFe2S3", "space_group": "Pnma", "property": "relaxed structure and ground state", "method": {"name": "optB86b-vdW", "program": "VASP 6.6.1", "in_general": "The crystal is relaxed with density functional theory in VASP, a plane-wave PAW code, using optB86b-vdW, a nonlocal van der Waals functional, with spin. DFT starts from a learned potential's guess (PET-MAD or PET-OMat) where that lies near the starting structure, and from the starting structure too where the guess goes far. A few collinear magnetic orders are tried wherever a moment survives, and the relaxation keeps the starting symmetry unless such an order lowers it. All this is at 0 K, for perfectly ordered crystals, without zero-point energy, spin–orbit coupling or a Hubbard U. VASP gives the energies, forces and stresses, and our own optimiser moves the atoms and the cell, with the stress corrected for the finite cutoff.", "caveats": ["This functional's exchange is a GGA's, which makes a magnetic insulator's gap far too narrow, or closes it. In our test rev-vdW-DF2 gave NiCl₂ 1.0 eV, where HSE06 gave 4.2."]}, "notes": ["This functional's exchange is a GGA's, which makes a magnetic insulator's gap far too narrow, or closes it. In our test rev-vdW-DF2 gave NiCl₂ 1.0 eV, where HSE06 gave 4.2."], "caution": "Some of these results are doubtful; see the notes after them.", "structure": {"cell": {"a": 6.196, "b": 10.841, "c": 6.28}, "sites": [["Cu", "4c", 0.115, 0.25, 0.0748], ["Fe", "8d", 0.1278, 0.0855, 0.5813], ["S", "4c", 0.2496, 0.25, 0.4115], ["S", "8d", 0.2341, 0.5828, 0.4041]], "relaxed_in": "optB86b-vdW", "starting_structure": "a measured one from the Crystallography Open Database", "before_relaxation": {"space_group": "Pnma", "cell": {"a": 6.22, "b": 11.1, "c": 6.46}, "sites": [["Cu", "4c", 0.1227, 0.25, 0.0836], ["Fe", "8d", 0.1366, 0.0871, 0.5852], ["S", "4c", 0.2577, 0.25, 0.4143], ["S", "8d", 0.233, 0.5846, 0.4116]]}}, "values": {"volume_Å3_per_atom": 17.58, "density_g_per_cm3": 4.27, "band_gap_eV": 0.16, "least_direct_gap_eV": 0.21, "magnetic_order": "antiferromagnetic", "net_spin_moment_μB_per_formula_unit": 0.0, "largest_atomic_spin_moment_μB": 2.63}, "measured": ["Measured at an unlisted temperature: a = 6.220 Å, b = 11.100 Å and c = 6.460 Å (McCammon et al., American Mineralogist 77, 937, 1992; COD 9001495). The relaxed volume is 5.4% smaller. In the measured cell, the relaxed fractional coordinates put every atom within 0.08 Å of its measured place. One Fe atom's nearest Fe in the measured crystal lies at 2.80 Å, and in the relaxed one those two lie 2.64 Å apart. Either the calculation or the measurement may be at fault, since published coordinates are often much less sure than the cell."], "notes_on_the_results": {"notes": ["Relaxed CuFe₂S₃: space group Pnma, 24 atoms in the primitive cell, 17.58 Å³ per atom, 4.27 g/cm³", "Neighbours: Cu has 4 S (2 at 2.27 and 2 at 2.30 Å) [CuS₄ tetrahedron, angles 104 to 115°]. Fe has 4 S (1 at 2.20, 1 at 2.21 and 2 at 2.24 Å) and 1 Fe at 2.64 Å [FeS₄ tetrahedron]. S1 has 2 Fe at 2.21 Å and 2 Cu at 2.27 Å. S2 has 3 Fe (1 at 2.20 and 2 at 2.24 Å) and 1 Cu at 2.30 Å. The shortest Cu–Fe distance is 3.58 Å and Cu–Cu 3.80 Å.", "Elemental Fe couldn't be calculated in optB86b-vdW, so there is no formation energy.", "Magnetism: antiferromagnetic, with no net moment. Spins are parallel out to 2.64 Å, and opposed in all of the Fe–Fe pairs at 3.57 Å and in all at 3.75 Å. The moments within atomic spheres, whose radii are about 0.4 of each atom's shortest bond and so grow with it, are Fe ±2.63 μB.", "This is the lowest state found from 41 collinear starts. On one structure close to the final one, rougher runs with fewer k-points give the states these energies in meV per Fe, by the share of Fe–Fe pairs that are opposed: this order (none at 2.64 Å, all at 3.57 Å and all at 3.75 Å), −390; half at 2.64 Å, all at 3.57 Å and all at 3.75 Å, −314; none at 2.64 Å, none at 3.57 Å and all at 3.75 Å, −279; all at 2.64 Å, all at 3.57 Å and none at 3.75 Å, −271; parallel (1.6 μB on Fe), 0. With each relaxed and with the full k-points, this state lies 127 meV per Fe below the state without moments. The list leaves out further states, from −261 up.", "This order's structure is far from that of the state with which it's compared, and no relaxation from it ended with parallel spins, so their difference isn't counted as a coupling.", "Band gap (optB86b-vdW): 0.16 eV, indirect, from the zone-boundary point k = (0, 0.5, 0.5) to a point near k = (0.36, 0.02, 0.15). The least direct gap is 0.21 eV, at the zone-boundary point k = (0, 0.5, 0.5). Here k is in the reciprocal axes of the conventional cell."]}, "run_times": {"this_calculation": ["VASP, optB86b-vdW single point, 48 runs: from 2.4 min (24 atoms, 72 k-points, light settings) to 2.2 h (24 atoms, 72 k-points, spin-polarised, light settings) on 32 vCPUs, summing to 21 h.", "The learned potential PET-OMat, finite-difference Hessian to precondition DFT's relaxation, 12 runs (24 atoms): 8 to 22 s each on 4 vCPUs, summing to 2.3 min.", "VASP, optB86b-vdW relaxation, 12 runs (24 atoms): from 8.5 min (75 k-points, 3 steps) to 3.1 h (75 k-points, spin-polarised, 24 steps) on 32 vCPUs, summing to 15 h.", "VASP, optB86b-vdW single point with band energies (24 atoms, 75 k-points, bands at 216 k-points, spin-polarised): 84 min on 32 vCPUs (AMD EPYC).", "Together these used 1210 vCPU-hours."]}}